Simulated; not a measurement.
{"formula": "Zn3MnSe4", "space_group": "I-42m", "property": "orbital make-up of the electronic states", "method": {"name": "r²SCAN, with Löwdin's projections of the states", "program": "our DFT code", "known_error": "In our tests on 61 crystals, our DFT code and VASP agreed within 0.05 eV on a centre and 1 point on a share nine times in ten, but another choice of orbitals often changes a share by 10 to 60% of itself, and typically moves a centre by 0.1 eV, or by 0.3 for an early metal's d and 0.7 for a metal's p."}, "notes": ["Our DFT code projects the states on free atoms' orbitals, made orthogonal by Löwdin's method, and our own script averages over energy, so counts and shares are approximate.", "A shell's centre is the mean energy of the middle 80% of its filled states, over all its element's atoms, and its marks are the means around their 10% and 90% points. Its count includes its share of the bonds, so a formally empty shell has one too.", "In our tests against measurement (in arXiv:1505.05245 and arXiv:2007.11150), r²SCAN put the d states of Zn and Cd 1.6 to 3.2 eV too high.", "Energies are from the valence-band top, and states are counted down to −12 eV, or −17 for Zn 3d and Se 4p. A shell may have gaps between its marks, so its centre is a mean and needn't be a level. Weight in a distant band can pull a mark far out, and the centre too.", "The shares of the highest filled and the lowest empty state are means over any states that are degenerate with them. Those within 0.3 eV can differ, since a flatter band nearby can outweigh that state.", "These states are calculated without spin–orbit coupling, which would split Se 4p.", "The remaining notes are on the crystal's structure and ground state.", "r²SCAN can choose the wrong magnetic order, or give one to a crystal that really has none."], "caution": "Some of these results are doubtful; see the notes after them.", "structure": {"cell": {"a": 5.72, "c": 11.429}, "sites": [["Zn", "2a", 0, 0, 0], ["Zn", "4d", 0, 0.5, 0.25], ["Mn", "2b", 0, 0, 0.5], ["Se", "8i", 0.2444, 0.2444, 0.1273]], "relaxed_in": "r²SCAN", "starting_structure": "a guess, made by putting other elements into another crystal's structure, and relaxing or resizing it with learned potentials"}, "values": {"filled_shells": {"Zn 3d": {"electrons_per_atom": 10.0, "centre_eV": -6.55, "lower_mark_eV": -6.7, "upper_mark_eV": -6.1}, "Mn 3d": {"electrons_per_atom": 5.3, "centre_eV": -2.63, "lower_mark_eV": -3.8, "upper_mark_eV": -0.8}, "Se 4p": {"electrons_per_atom": 5.2, "centre_eV": -2.61, "lower_mark_eV": -5.2, "upper_mark_eV": -0.9}}, "shares_within_0.3_eV_of_the_valence_band_top_percent": {"Se 4p": 75, "Mn 3d": 18, "Zn 3d": 4, "the rest": 4}, "shares_within_0.3_eV_of_the_conduction_band_bottom_percent": {"Se 4p": 6, "Mn 3d": 6, "the rest": 88}, "shares_of_the_highest_filled_state_percent": {"Se 4p": 77, "Mn 3d": 17, "Zn 3d": 4, "the rest": 3}, "shares_of_the_lowest_empty_state_percent": {"Se 4p": 2, "the rest": 97}}, "ground_state": {"method": "r²SCAN", "program": "our DFT code", "energy_above_hull_meV_per_atom": 12, "magnetic_order": "antiferromagnetic"}, "notes_on_the_results": {"notes": ["The rest of the states lies in shells that aren't named, such as most elements' outer s, or in no orbital, as between the atoms. At the conduction-band bottom it is so large that the named shells are a poor description. Most metals' empty p shells aren't projected on, so their neighbours' counts and shares take in part of that weight.", "The remaining notes are on the crystal's structure and ground state.", "Without a U, the gap in r²SCAN of a compound with moments on an open d shell can be several times too narrow."]}, "run_times": {"this_property": ["Our DFT code, r²SCAN single point with density of states (16 atoms, 5×5×5 k-mesh, 11×11×11 k-mesh for the density of states, spin-polarised): 7.3 min on 16 vCPUs (AMD EPYC)."]}}